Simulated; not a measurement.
{"formula": "CaAl4O7", "space_group": "C2/c", "property": "self-trapping of a carrier as a small polaron", "of": {"carrier": "electron"}, "method": {"name": "r²SCAN supercell at one k-point, searched from several distortions in PBEsol, with the carrier's self-interaction avoided by taking its energy from an orbital of the distorted, neutral cell and its forces from a run with a twentieth of it", "program": "VASP 6.6.1, with our DFT code for the permittivities", "known_error": "In 34 cases in oxides and halides, of which only three were free holes, it agreed with measurement on whether a carrier traps itself."}, "notes": ["A starting distortion around a single atom was calculated for Al and Ca, and for no other element.", "Only a few of the crystal's bonds and sites were distorted, so a trap elsewhere isn't ruled out.", "The remaining notes are on the crystal's structure and ground state.", "The gap in r²SCAN is typically 20 to 30% too narrow, by our tests."], "values": {"trapping_energy_eV": 0.0}, "structure": {"cell": {"a": 12.855, "b": 8.876, "c": 5.449, "beta": 106.51}, "sites": [["Ca", "4e", 0, 0.1937, 0.25], ["Al", "8f", 0.1204, 0.4405, 0.7442], ["Al", "8f", 0.1632, 0.0861, 0.8038], ["O", "4e", 0, 0.4681, 0.25], ["O", "8f", 0.1152, 0.0532, 0.0689], ["O", "8f", 0.1185, 0.2549, 0.6489], ["O", "8f", 0.1929, 0.4436, 0.0808]], "relaxed_in": "r²SCAN", "starting_structure": "a measured one from the Crystallography Open Database"}, "ground_state": {"method": "r²SCAN", "program": "our DFT code", "energy_above_hull_meV_per_atom": 3, "magnetic_order": "none"}, "notes_on_the_results": {"notes": ["The supercell has 96 atoms, and its images lie 10.4 Å apart. In that cell, at one mean-value k-point, away from Γ, VASP relaxed four starting distortions with PBEsol, in which none bound the electron, and then the likeliest of them with r²SCAN. In r²SCAN, at that k-point, the undistorted cell's lowest empty orbital is 70% on O, 20% on Al and 10% on Ca, counting only what lies within spheres about the atoms, which would miss much of it if it is s-like.", "No self-trapped electron was found. From the likeliest starting structure it spread too far to count as localised in both functionals, even when the forces that it exerts on the atoms were artificially increased. So the trapping energy is given as 0. A large polaron, wider than the cell, isn't ruled out."]}, "run_times": {"this_property": ["Our DFT code, r²SCAN single point (24 atoms, 36 k-points): 13 s on 4 vCPUs (AMD EPYC).", "Our DFT code, r²SCAN DFPT Γ-point phonons, permittivity and Born charges with their ground state (24 atoms, 36 k-points, further k-points of its own for the field's response): 36 s on 16 vCPUs (AMD EPYC).", "pydefect, finite-size charge corrections: 3 s on 4 vCPUs (AMD EPYC)."]}}